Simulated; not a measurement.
{"formula": "Nb5Si4", "space_group": "P4_12_12", "property": "electric field gradients and quadrupole couplings", "method": {"name": "r²SCAN", "program": "dft", "known_error": "In our tests on 74 crystals, 83 quadrupole couplings of various elements lay typically 10% from the measured ones, and within 25% four times in five, though small ones can be far off."}, "notes": ["The gradients are for atoms at rest. Vzz is the tensor's principal value of largest size. A coupling is the size of eQVzz/h, for the isotope's tabulated quadrupole moment Q (Stone, IAEA, INDC(NDS)-0833, 2021). A site's number counts its element's sites in the structure's order."], "caution": "Some of these results are doubtful; see the notes after them.", "structure": {"cell": {"a": 6.762, "c": 12.44}, "sites": [["Nb", "4a", 0.1694, 0.1694, 0], ["Nb", "8b", 0.0046, 0.339, 0.2195], ["Nb", "8b", 0.0039, 0.8492, 0.1238], ["Si", "8b", 0.0439, 0.3042, 0.8134], ["Si", "8b", 0.1374, 0.7908, 0.9234]], "relaxed_in": "r²SCAN", "starting_structure": "a calculated one from the Open Quantum Materials Database"}, "values": {"sites": {"Nb1": {"Vzz_1e21_V_per_m2": 4.73, "asymmetry": 0.01, "Vzz_axis": "at 89° to its shortest bond (to Si)", "isotope": "93Nb", "quadrupole_coupling_size_MHz": 36.6, "highest_NQR_line_MHz": 6.1}, "Nb2": {"Vzz_1e21_V_per_m2": 2.99, "asymmetry": 0.42, "Vzz_axis": "at 72° to its shortest bond (to Si)", "isotope": "93Nb", "quadrupole_coupling_size_MHz": 23.2, "highest_NQR_line_MHz": 3.8}, "Nb3": {"Vzz_1e21_V_per_m2": 3.6, "asymmetry": 0.6, "Vzz_axis": "at 84° to its shortest bond (to Si)", "isotope": "93Nb", "quadrupole_coupling_size_MHz": 27.8, "highest_NQR_line_MHz": 4.5}, "Si1": {"Vzz_1e21_V_per_m2": -2.81, "asymmetry": 0.98}, "Si2": {"Vzz_1e21_V_per_m2": -3.34, "asymmetry": 0.33}}}, "ground_state": {"method": "r²SCAN", "program": "dft", "energy_above_hull_meV_per_atom": 44, "magnetic_order": "none"}, "notes_on_the_results": {"notes": ["By Löwdin's projections, Nb1's d orbitals hold 4.41 electrons, and dxy + dx²−y² − (dxz + dyz)/2 − dz² is +0.05, with z along the axis of Vzz; Nb2's d orbitals hold 4.37 electrons, and dxy + dx²−y² − (dxz + dyz)/2 − dz² is +0.07, with z along the axis of Vzz; Nb3's d orbitals hold 4.59 electrons, and dxy + dx²−y² − (dxz + dyz)/2 − dz² is +0.10, with z along the axis of Vzz. These counts move charge from anions to cations, so they compare only between sites with like neighbours, and to about 0.03 electron. A positive imbalance makes Vzz more positive, but uneven p orbitals, which aren't counted, often outweigh it.", "At Si1 and Si2, a coarser mesh of k-points may change the gradient by up to a quarter, or by 0.04 × 10²¹ V/m² where it is small.", "Where the asymmetry is near 1, Vzz's sign and axis say little."]}, "run_times": {"this_property": ["r²SCAN single point with electric field gradients, 2 runs (36 atoms): 29 s (100 k-points) and 38 s (192 k-points) on 16 vCPUs (AMD EPYC).", "r²SCAN single point (36 atoms, 192 k-points): 36 s on 16 vCPUs (AMD EPYC).", "Together these used 27 vCPU-minutes."]}}